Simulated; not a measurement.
{"title": "Diffusion of Pt through Ti₂AlN, by Al vacancies", "series": ["Guests in Ti₂AlN, on the Al site", "Pt in conducting nitrides, on a metal's site"], "method": "Plane-wave PAW DFT in our DFT code, in a neutral periodic cell of the ideal crystal, of fixed size, at 0 K, with no zero-point energy or spin–orbit coupling. The learned potential PET-OMat-S 1.0 proposed starting structures, and gives none of the values. r²SCAN relaxed them with quicker settings: a 2×2×2 k-mesh, a smearing of 0.2 eV, coarser grids, larger cores for a host's late metals, and plane waves that fade out around 390 eV. r²SCAN's energies are single points at those structures, on a 6×6×5 mesh (interpolated from a coarser one) with that cutoff at 570 eV and a search for lower electronic and magnetic states, and are extrapolated from a smearing of 0.1 eV to none. PBEsol, RPBE and optB86b-vdW gave single points on the coarse mesh, with spin only where r²SCAN has moments and with those structures stretched to each one's own lattice, and take r²SCAN's correction for the mesh.", "search": "The potential found 9 forms and tried 36 paths between them. r²SCAN then made 9 relaxations, screened the saddles that could matter by single points, and made 4 climbing-image elastic bands, from bent starts. No saddle's vibrations were calculated. The search allows one vacancy, within 5.9 Å of the guest, and at most one host atom on a wrong site, so it leaves out clusters of vacancies. This is diffusion through the perfect lattice, while in a real film grain boundaries are often much faster.", "definitions": "The migration barrier is the highest saddle of the lowest path found on which the guest can travel without end, over the defect's lowest form. The pair has to travel as a whole, so the vacancy must also get round the guest, or leave it and come back. A binding energy is positive where the two attract. The activation energies are the highest saddle over the lone guest on its site, with and without the cost of making the vacancy, and hold at low temperature while few guests are paired. But where a vacancy costs less than the binding energy, most guests on these sites are paired in equilibrium, so the one with equilibrium vacancies counts from the pair, and equals the migration barrier. Clusters aren't allowed for. A guest that prefers another sort of site has to pay that difference too. A removed host atom joins its own pure element (hexagonal close-packed Ti; face-centred cubic Al; N₂ gas), so energies for different sites aren't for one equilibrium. A relaxation volume is by how much the defect would swell the crystal at a fixed shape (which the bulk modulus also assumes), and directions are on the conventional cell's three axes.", "known_errors": "Against measurements, the main method's activation energies with equilibrium vacancies, taken at a pure element's chemical potential or midway between the two and not at these records' narrower limits, were 51% off on average (2.25 eV, and at worst 101% too high, for Mo in MoSi₂) for 10 cases in TiC, ZrC, NbC, NiAl, MoSi₂, TiSi₂, CoSi₂ and TiN, and 9 were too high. That misses our mark for the values. The other functionals erred alike. The cell's size and the search's limits explain a part. The rest, which wasn't tested, is probably that real samples are off stoichiometry, and diffuse by clusters of defects or along boundaries. So diffusion in a real film may be many decades faster. The barrier wasn't checked apart from the other terms. In tests, a final mesh 1.6 times as dense moved 9 barriers by 0.01 eV on average (0.4% of their size, and 0.03 eV at most), and 21 vacancies' formation energies by 0.03 eV on average (1.4% of their size, and 0.13 eV at most). Cells of twice the size moved 14 barriers by 0.09 eV on average (3.0% of their size, and 0.39 eV at most), and 12 vacancies' formation energies by 0.07 eV on average (2.3% of their size, and 0.29 eV at most). VASP in our DFT code's place moved 7 barriers by 0.01 eV on average (0.3% of their size, and 0.02 eV at most), and 4 vacancies' formation energies by 0.01 eV on average (0.3% of their size, and 0.02 eV at most). The search can miss a lower path or form. Of 53 routes that a test searched again, twice as hard and with other potentials, 4 ended with a saddle or a resting form over 0.1 eV lower, and 2 with one that much higher, by up to 23% of the barrier. Binding energies are less sure in proportion. The denser mesh moved 7 of them by 0.03 eV on average (9% of their size, and 0.06 eV at most), and the larger cells moved 10 by 0.04 eV (10%, and 0.14 eV at most).", "host": {"name": "Ti₂AlN", "structure": "layered MAX phase", "space_group": "P6_3/mmc (194)", "r²SCAN lattice constants, Å": [2.977, 2.977, 13.621], "r²SCAN bulk modulus, GPa": 167, "supercell": "128 sites, at least 11.91 Å from their images", "formation energy, eV per atom": {"r²SCAN": -1.3, "PBEsol": -1.29, "RPBE": -1.07, "optB86b-vdW": -1.28}, "r²SCAN mean Bader charges, e": {"Ti": 1.36, "Al": -0.84, "N": -1.88}}, "values": {"migration barrier, eV": {"r²SCAN": 0.89, "PBEsol": 0.84, "RPBE": 0.79, "optB86b-vdW": 0.8}, "vacancy's formation energy, eV": {"against pure Al": {"r²SCAN": 3.28, "PBEsol": 3.17, "RPBE": 2.95, "optB86b-vdW": 3.13}}, "activation energy with equilibrium vacancies, eV": {"against pure Al": {"r²SCAN": 4.07, "PBEsol": 3.99, "RPBE": 3.7, "optB86b-vdW": 3.91}}, "binding energy of the lowest pair, eV": {"r²SCAN": 0.09, "PBEsol": 0.02, "RPBE": 0.03, "optB86b-vdW": 0.03}, "activation energy at a fixed concentration of vacancies, eV": {"r²SCAN": 0.79, "PBEsol": 0.82, "RPBE": 0.76, "optB86b-vdW": 0.78}, "r²SCAN binding energy of a pair 5.16 Å apart, eV": 0.0, "the path's highest hop that moves the guest": {"in which": "the guest moves 3.17 Å", "its top over the lowest pair, eV": {"r²SCAN": 0.82, "PBEsol": 0.79, "RPBE": 0.69, "optB86b-vdW": 0.72}}, "directions": "That barrier is for travel within the (0 0 1) plane or any equivalent. No way in all three dimensions was established. A vacancy that goes further than 5.9 Å from the guest wasn't tried, and might open more directions at that barrier.", "agreement": "r²SCAN, PBEsol, RPBE and optB86b-vdW put the migration barrier from 0.79 to 0.89 eV, a spread of 11% of r²SCAN's value."}, "rates": {"about": "Each is log₁₀ of a rate in s⁻¹, as ν exp(−E/kT) with that functional's energy. ν is 4.2 THz, the frequency in a sine-shaped well of the limiting hop's r²SCAN height, length and mass. That leaves out the entropy and the number of equivalent hops, which can add two or more decades, and an error of 0.1 eV is 0.75 decades at 400 °C.", "one pair's passages over the highest saddle": {"100 °C": {"r²SCAN": 0.6, "PBEsol": 1.3, "RPBE": 2.0, "optB86b-vdW": 1.8}, "400 °C": {"r²SCAN": 6.0, "PBEsol": 6.3, "RPBE": 6.7, "optB86b-vdW": 6.6}, "800 °C": {"r²SCAN": 8.4, "PBEsol": 8.7, "RPBE": 8.9, "optB86b-vdW": 8.8}}}, "the lowest form, in r²SCAN": {"form": "The guest is on a site of Al, 0.1 Å from its centre. Empty site: Al (3.1 Å from the guest).", "guest's nearest atoms' distances, Å": {"Ti": [2.8, 2.8, 2.84, 2.84, 2.84, 2.84], "Al": [2.83, 2.84, 2.85, 2.86, 2.99]}, "guest's Bader charge, e": -2.69, "guest's Bader volume, Å³": 30.8, "guest's moment, μB": 0.03, "relaxation volume, Å³": -1.0, "atoms around the guest (x y z from it, Å)": "Ti -0.05 1.64 2.27; Ti -0.05 1.64 -2.27; Al 1.43 2.44 0.00; Ti 1.43 -0.93 2.27; Ti 1.43 -0.93 -2.27; Ti -1.52 -0.94 -2.21; Ti -1.52 -0.94 2.21; Al 1.24 -2.55 0.00; Al 2.85 -0.06 0.00; Al -1.52 2.42 0.00; Al -2.99 -0.06 0.00"}, "the highest saddle, in r²SCAN": {"on a hop in which": "an atom of Al moves 2.97 Å", "that atom's nearest atoms' distances, Å": {"Al": [2.57, 2.77], "Ti": [2.62, 2.62, 2.95, 2.95, 3.08, 3.08]}, "guest's nearest atoms' distances, Å": {"Al": [2.79, 2.81, 2.84, 2.92, 3.02], "Ti": [2.8, 2.8, 2.81, 2.81, 2.88, 2.88]}, "guest's moment, μB": 0.0, "relaxation volume, Å³": 1.5, "atoms around the guest (x y z from it, Å)": "Al 1.38 2.43 0.00; Ti -0.11 1.64 2.27; Ti -0.11 1.64 -2.27; Al 2.81 -0.07 0.00; Ti 1.38 -0.93 2.27; Ti 1.38 -0.93 -2.27; Al 1.22 -2.57 0.00; Ti -1.60 -0.95 -2.20; Ti -1.60 -0.95 2.20; Al -1.54 2.48 0.00; Al -3.01 0.17 0.00"}, "path": {"about": "Energies here are r²SCAN's with the quicker settings, over form A, which is the lowest with the final ones. These hops can be repeated without end, and each round advances the guest by 2.58 Å along [1 -1 0] on average.", "forms": {"A": {"energy, eV": 0.0, "form": "The guest is on a site of Al, 0.1 Å from its centre. Empty site: Al (3.1 Å from the guest)."}, "B": {"energy, eV": 0.09, "form": "The guest is on a site of Al, 0.02 Å from its centre. Empty site: Al (5.2 Å from the guest)."}}, "hops": [{"from": "A", "to": "B", "in which": "an atom of Al moves 2.97 Å", "top, eV": 0.86}, {"from": "B", "to": "A", "in which": "an atom of Al moves 2.97 Å", "top, eV": 0.86}, {"from": "A", "to": "A", "in which": "the guest moves 3.17 Å", "top, eV": 0.78}, {"from": "A", "to": "A", "in which": "an atom of Al moves 2.6 Å", "top, eV": 0.32}]}, "run_times": ["r²SCAN relaxation of the perfect supercell, in our DFT code (128 atoms): 70 s on 16 vCPUs (AMD EPYC).", "r²SCAN single points at the full cutoff, on the fine mesh with a search for lower electronic states, and on the coarse mesh, in our DFT code, 8 runs (127 to 128 atoms): 39 to 122 s each on one H100.", "single points in PBEsol, RPBE, optB86b-vdW, in our DFT code, 4 runs (127 to 128 atoms): 14 to 112 s each on one H100.", "relaxations of a reference crystal or molecule in each functional, in our DFT code, 10 runs (1 to 8 atoms): 6 to 54 s each on 8 vCPUs (AMD EPYC).", "a search for forms and paths with the learned potential PET-OMat-S 1.0, which only proposes structures (127 atoms): 353 s on 8 vCPUs (AMD EPYC).", "a stretch of the search for the lowest path, which is many r²SCAN relaxations and elastic bands, in our DFT code (127 atoms): 97 s on one H100.", "a search for single sites' forms with the learned potential PET-OMat-S 1.0, which only proposes structures, 2 runs (127 to 128 atoms): 81 to 326 s each on 4 vCPUs (AMD EPYC, Intel Xeon).", "r²SCAN relaxations of one site, in our DFT code, 2 runs (127 to 128 atoms): 142 to 200 s each on 8 vCPUs (AMD EPYC, Intel Xeon)."]}